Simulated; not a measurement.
{"formula": "Cu3AsS3", "space_group": "C2/c", "property": "relaxed structure and formation energy", "method": {"name": "r²SCAN", "program": "dft", "known_error": "On compounds other than oxides and halides in our tests, it missed measured formation enthalpies by 0.06 eV per atom and volumes by 1.6% on average. Its competing phases and elements may have used any of our builds. Put on one zero, their energies agreed within 0.13 meV per atom in nine of ten, but about one magnetic run in fifty ended in another state."}, "notes": ["A learned potential took the relaxation's first steps, and DFT finished it. No distortion of lower symmetry was looked for, except any that an order of spins or orbitals brings, so the crystal may be unstable against one.", "The hull is built from a list of measured and predicted phases of these elements, in the same method. Most of those were relaxed by a learned potential and then loosely by DFT, which in a few left the potential's cell as it was.", "In our tests the cohesive energies of 22 transition metals missed by 0.4 eV per atom on average, and a compound carries its elements' errors in proportion.", "A label such as Cu1 counts that element's sites, in the structure's order.", "The formation energy is relative to fcc Cu, black As (not its usual form) and orthorhombic S₈.", "r²SCAN puts Cu's and Ag's filled d levels too high, so such a compound's gap is typically 0.6 to 1.1 eV too narrow, and can close."], "structure": {"cell": {"a": 11.454, "b": 6.067, "c": 15.044, "beta": 108.65}, "sites": [["Cu", "8f", 0.0656, 0.1027, 0.4391], ["Cu", "8f", 0.1114, 0.0098, 0.7031], ["Cu", "8f", 0.1354, 0.4986, 0.8889], ["As", "8f", 0.1673, 0.4677, 0.067], ["S", "8f", 0.0604, 0.3551, 0.1641], ["S", "8f", 0.1367, 0.1338, 0.8476], ["S", "8f", 0.1761, 0.1528, 0.5902]], "relaxed_in": "r²SCAN", "before_relaxation": {"source": "a guess, made by putting other elements into another crystal's structure, and relaxing or resizing it with learned potentials", "space_group": "C2/c", "cell": {"a": 11.461, "b": 6.07, "c": 15.008, "beta": 109.12}, "sites": [["Cu", "8f", 0.0613, 0.1025, 0.444], ["Cu", "8f", 0.1041, 0.0087, 0.7065], ["Cu", "8f", 0.1346, 0.4998, 0.8923], ["As", "8f", 0.1663, 0.4771, 0.0665], ["S", "8f", 0.0599, 0.3574, 0.163], ["S", "8f", 0.136, 0.1352, 0.8521], ["S", "8f", 0.178, 0.1495, 0.5959]]}}, "values": {"formation_energy_eV_per_atom": -0.233, "energy_above_hull_meV_per_atom": 57, "cohesive_energy_eV_per_atom": 3.58, "band_gap_eV": 1.04, "gap_is_direct": false, "least_direct_gap_eV": 1.35, "density_g_per_cm3": 4.85, "volume_Å3_per_atom": 17.69, "magnetic_order": "none", "dimensions_of_bonding": 3, "is_polar": false, "nearest_neighbours_Å": {"Cu–S": 2.23, "As–S": 2.29}, "neighbours": {"Cu1": "3 S (1 at 2.24, 1 at 2.31 and 1 at 2.32 Å) and 2 Cu at 2.53 and 2.73 Å [CuS₃, with angles of 106, 120 and 128°; 1 more S at 3.08 Å]", "Cu2": "4 S (2 at 2.23, 1 at 2.32 and 1 at 2.80 Å) and 1 Cu at 2.53 Å [CuS₄, with angles of 89 to 130°]", "Cu3": "3 S (1 at 2.28 and 2 at 2.30 Å), 1 As at 2.59 Å and 1 Cu at 2.73 Å [CuS₃As, with angles of 94 to 132°]", "As": "3 S (2 at 2.29 and 1 at 2.33 Å) and 1 Cu at 2.59 Å", "S1": "1 As at 2.29 Å and 3 Cu (1 at 2.30 and 2 at 2.32 Å)", "S2": "4 Cu (3 at 2.23 to 2.31 and 1 at 2.80 Å) and 1 As at 2.29 Å", "S3": "3 Cu (1 at 2.23, 1 at 2.24 and 1 at 2.28 Å) and 1 As at 2.33 Å"}, "lowest_mixture_of_other_formulas": [{"formula": "Cu9As4S12", "space_group": "R3", "share_of_atoms": 0.51, "formation_energy_eV_per_atom": -0.323, "structure_is_by_analogy": true}, {"formula": "Cu3S2", "space_group": "P-42_1m", "share_of_atoms": 0.306, "formation_energy_eV_per_atom": -0.267, "structure_is_by_analogy": true}, {"formula": "CuAsS", "space_group": "Pnma", "share_of_atoms": 0.184, "formation_energy_eV_per_atom": -0.239, "structure_is_from": "the Materials Project"}], "energy_above_that_mixture_meV_per_atom": 57}, "measured": ["Measured on Cu3AsS3 (I-43m): band gap 1.0 eV (approximate).", "Measured on Cu3AsS3 (phase not stated): band gap 1.0 eV.", "Measured on Cu3AsS3 (I-43m): density 4.5 g/cm³ (approximate).", "Measured on Cu3AsS3 (phase not stated): formation enthalpy -163.9 kJ/mol (298 K, EMF)."], "notes_on_the_results": {"notes": ["Through its 3 S, Cu1 shares an edge with 1 Cu, and corners with 5 Cu (Cu–S–Cu 72 to 120°) and 3 As. Through its 4 S, Cu2 shares edges with 2 Cu, and corners with 6 Cu (Cu–S–Cu 104 to 126°) and 4 As. Through its 3 S, Cu3 shares corners with 7 Cu (Cu–S–Cu 72 to 126°) and 3 As. Through its 3 S, As shares corners with 10 Cu.", "Another structure of this formula, one from the Materials Project in space group I-43m, lies 6 meV per atom below the crystal. That structure has a formation energy of −0.239 eV per atom and 17.4 Å³ per atom, and is listed with 28 atoms in its primitive cell. On its own mesh of k-points, that structure's gap is zero in r²SCAN. The Materials Project or the COD lists a sample in that space group.", "No moments survive from a start with parallel spins.", "The band gap is indirect, from a point near k = (0.09, 0, −0.35) to a point near k = (0, 0.62, 0). The least direct gap lies at a point near k = (0.2, 0, −0.41). Here k is in the reciprocal axes of the conventional cell."]}, "run_times": {"relaxation_and_ground_state": ["The learned potential PET-MAD, first guess at the structure, which DFT may not use (28 atoms): 10 s on 4 vCPUs (AMD EPYC).", "r²SCAN single point, 2 runs (28 atoms): 19 s (24 k-points, spin-polarised) and 25 s (72 k-points) on 16 vCPUs (Intel Xeon).", "r²SCAN relaxation (28 atoms, 24 k-points, 8 steps): 40 s on 16 vCPUs (Intel Xeon).", "r²SCAN single point with band energies, 5 runs (28 atoms, 24 k-points): from 9 s (bands at 10 k-points) to 30 s (bands at 25 k-points) on 16 vCPUs, summing to 88 s.", "Together these used 47 vCPU-minutes."]}}